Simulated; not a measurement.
{"formula": "Hf2TiRh4As4", "space_group": "Pm", "property": "plasma frequency and Fermi velocity", "method": {"name": "r²SCAN", "program": "The DFT code and BoltzTraP2 26.3.1", "known_error": "In our tests on 28 metals, its plasma frequencies missed the measured ones by 13% in the median and were mostly too high, most of all in the magnets Fe and FeSn, at 1.7 and 2.6 times the measured."}, "notes": ["BoltzTraP2 interpolated the bands from 323 irreducible k-points. The sums over the Fermi surface are at 300 K, without spin–orbit coupling. The plasma frequency is Drude's, unscreened. All electrons are taken to have one mean free path λ, which isn't calculated. Correlations that make electrons heavier are left out."], "structure": {"cell": {"a": 6.313, "b": 3.919, "c": 7.469, "beta": 90.37}, "sites": [["Hf", "1a", 0, 0, 0], ["Hf", "1b", 0.0696, 0.5, 0.6256], ["Ti", "1a", 0.511, 0, 0.1437], ["Rh", "1a", 0.3766, 0, 0.7595], ["Rh", "1a", 0.9077, 0, 0.3729], ["Rh", "1b", 0.1925, 0.5, 0.255], ["Rh", "1b", 0.7132, 0.5, 0.8869], ["As", "1a", 0.308, 0, 0.4371], ["As", "1a", 0.7571, 0, 0.6781], ["As", "1b", 0.3175, 0.5, 0.9471], ["As", "1b", 0.7747, 0.5, 0.2201]], "relaxed_in": "r²SCAN", "starting_structure": "a calculated one from the Open Quantum Materials Database"}, "values": {"plasma_frequency_eV": 1.89, "rms_fermi_velocity_1e5_m_per_s": 1.78, "resistivity_times_mean_free_path_1e-16_ohm_m2": 27.6, "lowest_plasma_frequency_eV": 1.34, "highest_plasma_frequency_eV": 2.47, "resistivity_times_mean_free_path_along_best_axis_1e-16_ohm_m2": 18.2, "resistivity_times_mean_free_path_along_worst_axis_1e-16_ohm_m2": 47.6}, "ground_state": {"method": "r²SCAN", "program": "dft", "energy_above_hull_meV_per_atom": 87, "magnetic_order": "none"}, "notes_on_the_results": {"notes": ["The plasma frequency is 2.47 eV along b, 1.68 at 2° from a and 1.34 at 2° from the normal to the ab plane, with a root mean square of 1.89. On their own k-mesh, these sums have 0.73 states per eV and atom at the Fermi level.", "The resistivity times λ is 18.2 × 10⁻¹⁶ Ω m² along b, 30.5 at 6° from a and 47.6 at 6° from the normal to the ab plane, with a harmonic mean of 27.6."]}, "run_times": {"this_property": ["r²SCAN single point with band energies, 3 runs (11 atoms, 240 k-points): from 11 s (bands at 120 k-points) to 51 s (bands at 320 k-points) on 16 vCPUs, summing to 96 s.", "BoltzTraP2, band interpolation and Boltzmann transport, 2 runs (11 atoms, 5 bands): 2 s (120 irreducible k-points) and 3 s (323 irreducible k-points) on 4 vCPUs (AMD EPYC).", "Together these used 26 vCPU-minutes."]}}